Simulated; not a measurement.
{"formula": "YbSn3", "space_group": "Pm-3m", "property": "surface energy and work function", "of": {"face": "(1 1 0)", "termination": "half a plane of YbSn, with 2 Sn at 1.66 Å beneath it as cut"}, "method": {"name": "r²SCAN on a slab", "program": "dft", "known_error": "In our r²SCAN tests, work functions were 0.2 eV too low on average and up to 0.7 (37 faces of 16 crystals), and five elements' mean surface energies within 21% of measurement; compounds' are untested."}, "notes": ["The surface stress is rough: in our test on one face of a metal, it went from 0.8 to 1.9 N/m with the mesh and the thickness.", "The cut leaves half of one plane on each side, and a face that ends in a whole plane can have very different values.", "The cut breaks 19.3 Sn–Sn (3.31 Å) and 19.3 Yb–Sn (3.31 Å) bonds per nm², for the two new faces together.", "The slab is bare and stoichiometric. A learned potential (PET-OMat) chose its cut and starting positions, from which r²SCAN relaxed it. A reconstruction may have been missed, and no other thickness was tried.", "The values leave out spin–orbit coupling.", "The remaining notes are on the crystal's structure and ground state.", "r²SCAN binds trivalent Yb too weakly, by about 0.6 eV for each Yb atom beyond its usual error, and divalent YbCl₂ by 0.4, in our tests against measurement. It also puts Yb's filled 4f levels too high, which narrows the gap of a compound of divalent Yb or closes it."], "caution": "Some of these results are doubtful; see the notes after them.", "values": {"surface_energy_J_per_m2": 0.64, "work_function_eV": 3.6, "tensile_surface_stress_averaged_over_directions_N_per_m": 0.8, "outer_atoms_move_out_from_slab_middle_A": {"Yb": -0.34, "Sn": -0.25}}, "structure": {"cell": {"a": 4.683}, "sites": [["Yb", "1a", 0, 0, 0], ["Sn", "3c", 0, 0.5, 0.5]], "relaxed_in": "r²SCAN", "starting_structure": "a measured one from the Crystallography Open Database", "slab": {"atoms": 40, "thickness_A": 16.6, "surface_cell": {"a": 6.62, "b": 9.37, "gamma": 90.0}}}, "ground_state": {"method": "r²SCAN", "program": "dft", "energy_above_hull_meV_per_atom": 0, "magnetic_order": "none"}, "notes_on_the_results": {"notes": ["Those differ slightly, which adds to the error of any difference between the runs, and can by itself fail a check.", "Another cut of this face gives 0.63 J/m², as the mean of its two sides.", "Another cut of this face gives 0.64 J/m².", "The remaining notes are on the crystal's structure and ground state.", "Learned potentials relaxed some other structures of this formula and put them higher, and DFT didn't calculate them, so one may still be lower.", "Spin–orbit coupling takes the ground state's density of states at the Fermi level from 0.30 to 0.38 per eV per atom."]}, "run_times": {"this_property": ["The learned potential PET-OMat, first guess at the structure, which DFT may not use (4 atoms): 9 s on 4 vCPUs (AMD EPYC).", "The learned potential PET-OMat, screening and relaxations of candidate slabs, 3 runs (at most 112 atoms): from 24 s (1 face) to 75 s (9 faces) on 16 vCPUs (AMD EPYC), summing to 2.2 min.", "r²SCAN relaxation in a fixed cell (24 atoms, 36 k-points, cell with vacuum, 4 steps): 4.2 min on 4 vCPUs (Intel Xeon 6975P-C).", "r²SCAN relaxation in a fixed cell (40 atoms, 24 k-points, cell with vacuum, 5 steps): 9.6 min on 16 vCPUs (AMD EPYC).", "r²SCAN single point, 3 runs: from 1.9 min (4 atoms, 1,944 k-points) to 3.8 min (24 atoms, 81 k-points, cell with vacuum) on 4 vCPUs (Intel Xeon), summing to 7.8 min.", "r²SCAN single point (40 atoms, 54 k-points, cell with vacuum): 3.2 min on 16 vCPUs (AMD EPYC).", "r²SCAN relaxation in a fixed cell, 4 runs (cell with vacuum): from 18 s (12 atoms, 64 k-points, 5 steps) to 72 s (40 atoms, 24 k-points, 6 steps) on 16 vCPUs (AMD EPYC), summing to 3.3 min.", "r²SCAN single point, 4 runs: from 14 s (4 atoms, 2,016 k-points) to 44 s (8 atoms, 1,008 k-points) on 4 vCPUs (AMD EPYC), summing to 2.3 min.", "r²SCAN single point, 3 runs (cell with vacuum): from 31 s (20 atoms, 108 k-points) to 63 s (40 atoms, 54 k-points) on 16 vCPUs (AMD EPYC), summing to 2.5 min.", "Together these used 6.5 vCPU-hours.", "These runs were for 6 cuts of its faces together."]}}